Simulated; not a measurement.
{"formula": "BaMg3(CO3)4", "space_group": "R32", "property": "spin–orbit splittings at the band edges", "method": {"name": "r²SCAN with spin–orbit coupling", "program": "dft", "known_error": "In our tests on 11 semiconductors with no atom heavier than tellurium, r²SCAN's split-off energies were typically 5% under the measured ones (in Carrier and Wei, arXiv:cond-mat/0403409), while its gaps are usually too narrow, and its spin splittings have had only one test against measurement (Sakano et al., arXiv:1205.3005)."}, "notes": ["The bands, and so the gap, were made self-consistent with spin–orbit coupling, with no atom moved.", "Coordinates of k are in the reciprocal axes of the conventional cell.", "The remaining notes are on the crystal's structure and ground state.", "The gap in r²SCAN is typically 20 to 30% too narrow, by our tests."], "structure": {"cell": {"a": 9.638, "c": 8.129}, "sites": [["Ba", "3a", 0, 0, 0], ["Mg", "9d", 0.5488, 0, 0], ["C", "3b", 0, 0, 0.5], ["C", "9e", 0.4496, 0, 0.5], ["O", "9e", 0.5855, 0, 0.5], ["O", "9e", 0.8659, 0, 0.5], ["O", "18f", 0.0121, 0.2164, 0.2007]], "relaxed_in": "r²SCAN", "starting_structure": "a calculated one from the Alexandria database"}, "values": {"r²SCAN_gap_without_the_coupling_eV": 5.49, "r²SCAN_gap_with_the_coupling_eV": 5.49, "valence_top_at": "Γ", "conduction_bottom_at": "near k = (0, 0, 0.72)", "valence_spin_splitting_meV": 0, "valence_spin_splitting_coefficient_α_eV_Å": "under 0.05", "conduction_spin_splitting_meV": 0}, "ground_state": {"method": "r²SCAN", "program": "dft", "energy_above_hull_meV_per_atom": 36, "magnetic_order": "none"}, "notes_on_the_results": {"notes": ["Without the coupling, neither edge is a threefold level that lies clear of the other bands, so no split-off energy is given.", "Spins at the valence edge: the band's two branches lie within 1 meV of each other. Near Γ they have no splitting that is linear in k, or one with a coefficient under 0.05 eV Å.", "Spins at the conduction edge: the band's two branches lie within 1 meV of each other. The edge is a valley away from the k-points at which time reversal makes them meet, so it has no Rashba coefficient."]}, "run_times": {"this_property": ["r²SCAN+SOC single point with band energies (20 atoms, 54 k-points, with a search for the band edges): 3.8 min on 16 vCPUs (Intel Xeon)."]}}